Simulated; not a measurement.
{"formula": "BaBi2Ta2O9", "space_group": "I4/mmm", "property": "shifts of the vibrations at Γ with pressure", "method": {"name": "harmonic modes at Γ, from force constants by perturbation theory in r²SCAN, in cells with 2% less and more volume, with the shape and atoms relaxed", "program": "The DFT code, with our own scripts for the modes and their slopes", "known_error": "In our tests on 14 insulators without moments, half of 62 measured slopes, all under 10 cm⁻¹ per GPa, were met within 0.4, and nine in ten within 1.1."}, "notes": ["A Grüneisen parameter is −d ln ν/d ln V, and a slope is that times the frequency over the bulk modulus, both at zero pressure and 0 K.", "A line whose frequency is imaginary or zero is given no shift.", "Under 50 cm⁻¹ neither a Grüneisen parameter nor a slope counts as a value, since a small error in the forces can change them much.", "In our tests, two codes' Grüneisen parameters differed by up to 0.15 for lines above 170 cm⁻¹, and mostly by up to 0.4 for those from 90 to 150, and none under 90 was compared. For a line near 90 cm⁻¹ that pressure softens fast, they were −5.9 and −4.4.", "Polar modes are taken at their transverse frequencies.", "A negative frequency is an imaginary one.", "Wavevectors q are in the reciprocal axes of the conventional cell.", "The vibrations are calculated without spin–orbit coupling, which can shift them with such heavy atoms.", "The remaining notes are on the crystal's structure and ground state.", "A real form can lie above another if it is made at high pressure or temperature. DFT can also misrank two forms, as r²SCAN puts rutile above anatase, and hcp Co above bcc.", "With spin–orbit coupling a gap in r²SCAN is usually too narrow, so it needn't be nearer the real one than the gap without."], "caution": "Some of these results are doubtful; see the notes after them.", "structure": {"cell": {"a": 3.936, "c": 24.772}, "sites": [["Ba", "2a", 0, 0, 0], ["Bi", "4e", 0, 0, 0.2013], ["Ta", "4e", 0, 0, 0.411], ["O", "2b", 0, 0, 0.5], ["O", "4d", 0, 0.5, 0.25], ["O", "4e", 0, 0, 0.3357], ["O", "8g", 0, 0.5, 0.0816]], "relaxed_in": "r²SCAN", "starting_structure": "a calculated one from the Materials Project"}, "values": {"highest_mode_slope_cm-1_per_GPa": 5.2, "highest_mode_gruneisen_parameter": 0.84, "least_gruneisen_parameter_of_modes_from_50_cm-1": 0.2, "modes": [{"frequency_cm-1": -58, "symmetry": "Eu", "allowed_in": "infrared", "gruneisen_parameter": null, "slope_cm-1_per_GPa": null, "kinetic_energy_and_motion": "Bi 56%, O 24%"}, {"frequency_cm-1": 27, "symmetry": "Eg", "allowed_in": "Raman", "gruneisen_parameter": null, "slope_cm-1_per_GPa": null, "kinetic_energy_and_motion": "Bi 90%"}, {"frequency_cm-1": 52, "symmetry": "A2u", "allowed_in": "infrared", "gruneisen_parameter": 7.7, "slope_cm-1_per_GPa": 3.2, "kinetic_energy_and_motion": "Bi 54%, O 19%"}, {"frequency_cm-1": 80, "symmetry": "Eg", "allowed_in": "Raman", "gruneisen_parameter": 1.3, "slope_cm-1_per_GPa": 0.8, "kinetic_energy_and_motion": "Ta 91%"}, {"frequency_cm-1": 117, "symmetry": "A1g", "allowed_in": "Raman", "gruneisen_parameter": 1.9, "slope_cm-1_per_GPa": 1.8, "kinetic_energy_and_motion": "Ta 75%, O 15%"}, {"frequency_cm-1": 126, "symmetry": "Eu", "allowed_in": "infrared", "gruneisen_parameter": 1.4, "slope_cm-1_per_GPa": 1.4, "kinetic_energy_and_motion": "Ba 74%, O 19%"}, {"frequency_cm-1": 129, "symmetry": "Eu", "allowed_in": "infrared", "gruneisen_parameter": 1.7, "slope_cm-1_per_GPa": 1.8, "kinetic_energy_and_motion": "O 53%, Ta 42%"}, {"frequency_cm-1": 151, "symmetry": "A2u", "allowed_in": "infrared", "gruneisen_parameter": 1.7, "slope_cm-1_per_GPa": 2.0, "kinetic_energy_and_motion": "Ba 63%, Ta 34%"}, {"frequency_cm-1": 160, "symmetry": "A1g", "allowed_in": "Raman", "gruneisen_parameter": 0.7, "slope_cm-1_per_GPa": 0.9, "kinetic_energy_and_motion": "Bi 90%"}, {"frequency_cm-1": 192, "symmetry": "Eg", "allowed_in": "Raman", "gruneisen_parameter": 1.87, "slope_cm-1_per_GPa": 2.9, "kinetic_energy_and_motion": "O 89%"}, {"frequency_cm-1": 202, "symmetry": "Eu", "allowed_in": "infrared", "gruneisen_parameter": 0.79, "slope_cm-1_per_GPa": 1.3, "kinetic_energy_and_motion": "O 95%"}, {"frequency_cm-1": 220, "symmetry": "Eg", "allowed_in": "Raman", "gruneisen_parameter": 0.72, "slope_cm-1_per_GPa": 1.3, "kinetic_energy_and_motion": "O 98%"}, {"frequency_cm-1": 261, "symmetry": "A2u", "allowed_in": "infrared", "gruneisen_parameter": 2.03, "slope_cm-1_per_GPa": 4.2, "kinetic_energy_and_motion": "O 76%, Ta 15%; stretches Ta–O"}, {"frequency_cm-1": 274, "symmetry": "B2u", "allowed_in": "neither Raman nor infrared", "gruneisen_parameter": 0.2, "slope_cm-1_per_GPa": 0.4, "kinetic_energy_and_motion": "O 100%"}, {"frequency_cm-1": 295, "symmetry": "B1g", "allowed_in": "Raman", "gruneisen_parameter": 0.31, "slope_cm-1_per_GPa": 0.7, "kinetic_energy_and_motion": "O 100%"}, {"frequency_cm-1": 309, "symmetry": "Eu", "allowed_in": "infrared", "gruneisen_parameter": 1.61, "slope_cm-1_per_GPa": 4.0, "kinetic_energy_and_motion": "O 98%"}, {"frequency_cm-1": 333, "symmetry": "Eu", "allowed_in": "infrared", "gruneisen_parameter": 1.35, "slope_cm-1_per_GPa": 3.6, "kinetic_energy_and_motion": "O 99%"}, {"frequency_cm-1": 420, "symmetry": "B1g", "allowed_in": "Raman", "gruneisen_parameter": 1.38, "slope_cm-1_per_GPa": 4.6, "kinetic_energy_and_motion": "O 100%"}, {"frequency_cm-1": 429, "symmetry": "A1g", "allowed_in": "Raman", "gruneisen_parameter": 0.2, "slope_cm-1_per_GPa": 0.7, "kinetic_energy_and_motion": "O 90%"}, {"frequency_cm-1": 449, "symmetry": "A2u", "allowed_in": "infrared", "gruneisen_parameter": 0.9, "slope_cm-1_per_GPa": 3.2, "kinetic_energy_and_motion": "O 98%; stretches Ta–O"}, {"frequency_cm-1": 450, "symmetry": "Eg", "allowed_in": "Raman", "gruneisen_parameter": 1.27, "slope_cm-1_per_GPa": 4.5, "kinetic_energy_and_motion": "O 100%"}, {"frequency_cm-1": 541, "symmetry": "A2u", "allowed_in": "infrared", "gruneisen_parameter": 1.12, "slope_cm-1_per_GPa": 4.8, "kinetic_energy_and_motion": "O 94%; stretches Ta–O"}, {"frequency_cm-1": 581, "symmetry": "Eg", "allowed_in": "Raman", "gruneisen_parameter": 1.46, "slope_cm-1_per_GPa": 6.7, "kinetic_energy_and_motion": "O 99%; stretches Ta–O"}, {"frequency_cm-1": 590, "symmetry": "Eu", "allowed_in": "infrared", "gruneisen_parameter": 1.4, "slope_cm-1_per_GPa": 6.5, "kinetic_energy_and_motion": "O 99%; stretches Ta–O"}, {"frequency_cm-1": 742, "symmetry": "A2u", "allowed_in": "infrared", "gruneisen_parameter": 1.06, "slope_cm-1_per_GPa": 6.2, "kinetic_energy_and_motion": "O 97%; stretches Ta–O"}, {"frequency_cm-1": 790, "symmetry": "A1g", "allowed_in": "Raman", "gruneisen_parameter": 0.84, "slope_cm-1_per_GPa": 5.2, "kinetic_energy_and_motion": "O 93%; stretches Ta–O"}], "bulk_modulus_GPa": 126, "percent_change_of_axes_for_1_percent_of_volume": {"a": 0.15, "c": 0.69}}, "ground_state": {"method": "r²SCAN", "program": "dft", "energy_above_hull_meV_per_atom": 17, "magnetic_order": "none"}, "notes_on_the_results": {"notes": ["The line at 27 cm⁻¹ would turn imaginary within the range of volume, so its slope holds only close to the relaxed crystal.", "The lowest frequency is too near zero to tell whether the crystal would distort, since for such a vibration a real one under 60 cm⁻¹ can't be told from an imaginary one.", "Its harmonic spectrum, by frozen waves, has a mode of 82i cm⁻¹ at q = (1/2, 1/2, 0), so the crystal may distort at 0 K, and all of this is for the undistorted structure.", "The remaining notes are on the crystal's structure and ground state.", "The crystal lies 17 meV per atom above another structure of this formula, one built by analogy with a form of BaBi₂Nb₂O₉, in space group Cmc2_1.", "Without spin–orbit coupling, a wide gap in r²SCAN of an oxide of Bi is typically within about 10% of the measured edge of absorption."]}, "run_times": {"this_property": ["r²SCAN relaxation in a fixed cell, 5 runs (14 atoms, 200 k-points): from 7 s (1 step) to 13 s (5 steps) on 16 vCPUs (AMD EPYC), summing to 48 s.", "r²SCAN DFPT Γ-point phonons with their ground state, 3 runs (14 atoms, 100 k-points): 26 to 30 s each on 16 vCPUs (AMD EPYC), summing to 82 s.", "Together these used 35 vCPU-minutes."]}}